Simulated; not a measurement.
{"formula": "ZrNBr", "space_group": "Pmmn", "property": "band gap", "method": {"name": "HSE06, without phonons or spin–orbit coupling, but for the values that name the coupling", "program": "dft", "known_error": "In our tests on 150 semiconductors to which it gave 1 to 4 eV, HSE06 missed the measured gap by 0.3 eV on average, and was up to about 1 eV too narrow in ionic ones."}, "notes": ["The remaining notes are on the crystal's structure and ground state.", "A real form can lie above another if it is made at high pressure or temperature. DFT can also misrank two forms, as r²SCAN puts rutile above anatase, and hcp Co above bcc."], "values": {"band_gap_eV": 2.88, "gap_type": "direct", "valence_top_at": "Γ", "conduction_bottom_at": "Γ", "least_direct_gap_eV": 2.88, "band_gap_with_spin_orbit_eV": 2.88}, "structure": {"origin_choice": 2, "cell": {"a": 3.611, "b": 4.103, "c": 8.701}, "sites": [["Zr", "2a", 0.25, 0.25, 0.1017], ["N", "2b", 0.25, 0.75, 0.032], ["Br", "2b", 0.25, 0.75, 0.6586]], "relaxed_in": "r²SCAN+rVV10", "starting_structure": "a measured one from the Crystallography Open Database"}, "ground_state": {"method": "r²SCAN+rVV10", "program": "dft", "energy_above_hull_meV_per_atom": 43, "band_gap_eV": 2.21, "magnetic_order": "none"}, "notes_on_the_results": {"notes": ["Spin–orbit coupling doesn't change the gap in r²SCAN on this structure, and so is taken not to change HSE06's.", "The remaining notes are on the crystal's structure and ground state.", "The crystal lies 43 meV per atom above another structure of this formula, one from the Materials Project in space group R-3m."]}, "run_times": {"this_property": ["HSE06 single point with band energies (6 atoms, 108 k-points, bands at 2 k-points): 11 s on 16 vCPUs (AMD EPYC).", "r²SCAN single point, 2 runs (6 atoms): 6 s (80 k-points) and 8 s (294 k-points) on 4 vCPUs (AMD EPYC).", "r²SCAN single point with band energies, 2 runs (6 atoms, 80 k-points): 6 s (bands at 5 k-points) and 9 s (bands at 100 k-points) on 4 vCPUs (AMD EPYC).", "r²SCAN+SOC single point with band energies (6 atoms, 80 k-points, with a search for the band edges over many further k-points): 8 s on 16 vCPUs (AMD EPYC).", "Together these used 7.0 vCPU-minutes.", "Of these, the runs added for a study of the band edges with spin–orbit coupling (methods run: r²SCAN, r²SCAN+SOC) used 4.1 vCPU-minutes.", "A calculation may also rest on runs that weren't added for it."]}}